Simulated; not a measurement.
{"formula": "Sc4Ru3Ag", "space_group": "R-3m", "property": "electric field gradients and quadrupole couplings", "method": {"name": "r²SCAN", "program": "dft", "known_error": "In our tests on 74 crystals, 83 quadrupole couplings of various elements lay typically 10% from the measured ones, and within 25% four times in five, though small ones can be far off."}, "notes": ["The gradients are for atoms at rest. Vzz is the tensor's principal value of largest size. A coupling is the size of eQVzz/h, for the isotope's tabulated quadrupole moment Q (Stone, IAEA, INDC(NDS)-0833, 2021). A site's number counts its element's sites in the structure's order."], "caution": "Some of these results are doubtful; see the notes after them.", "structure": {"cell": {"a": 4.594, "c": 22.298}, "sites": [["Sc", "6c", 0, 0, 0.1205], ["Sc", "6c", 0, 0, 0.3707], ["Ru", "3a", 0, 0, 0], ["Ru", "6c", 0, 0, 0.2489], ["Ag", "3b", 0, 0, 0.5]], "relaxed_in": "r²SCAN", "starting_structure": "a calculated one from the Alexandria database"}, "values": {"sites": {"Sc1": {"Vzz_1e21_V_per_m2": -0.25, "asymmetry": 0.0, "Vzz_axis": "along c (towards a neighbouring Ru)", "isotope": "45Sc", "quadrupole_coupling_size_MHz": 1.31, "highest_NQR_line_MHz": 0.28}, "Sc2": {"Vzz_1e21_V_per_m2": 0.53, "asymmetry": 0.0, "Vzz_axis": "along c (along its bonds to Ag and Ru)", "isotope": "45Sc", "quadrupole_coupling_size_MHz": 2.84, "highest_NQR_line_MHz": 0.609}, "Ru1": {"Vzz_1e21_V_per_m2": 3.29, "asymmetry": 0.0, "isotope": "101Ru", "quadrupole_coupling_size_MHz": 36.6, "highest_NQR_line_MHz": 11.0}, "Ru2": {"Vzz_1e21_V_per_m2": 1.14, "asymmetry": 0.0, "isotope": "101Ru", "quadrupole_coupling_size_MHz": 12.6, "highest_NQR_line_MHz": 3.79}, "Ag": {"Vzz_1e21_V_per_m2": -0.62, "asymmetry": 0.0}}}, "ground_state": {"method": "r²SCAN", "program": "dft", "energy_above_hull_meV_per_atom": 17, "magnetic_order": "none"}, "notes_on_the_results": {"notes": ["At Sc1, a coarser mesh of k-points changes the gradient by 5%.", "At Ru1, Ru2 and Ag, a coarser mesh of k-points may change the gradient by up to a quarter, or by 0.04 × 10²¹ V/m² where it is small."]}, "run_times": {"this_property": ["r²SCAN single point with electric field gradients (8 atoms, 2,916 k-points): 14 s on 16 vCPUs (AMD EPYC).", "r²SCAN single point with electric field gradients (8 atoms, 1,372 k-points): 23 s on 4 vCPUs (AMD EPYC).", "Together these used 5.3 vCPU-minutes."]}}